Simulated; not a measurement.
{"formula": "La5GaSn2", "space_group": "I4/mcm", "property": "relaxed structure and formation energy", "method": {"name": "r²SCAN", "program": "dft", "known_error": "On alloys and other crystals with few anions or none in our tests, it missed measured formation enthalpies by 0.05 eV per atom and volumes by 1.5% on average. Its competing phases and elements may have used any of our builds. Put on one zero, their energies agreed within 0.13 meV per atom in nine of ten, but about one magnetic run in fifty ended in another state."}, "notes": ["A learned potential took the relaxation's first steps, and DFT finished it. No distortion of lower symmetry was looked for, except any that an order of spins or orbitals brings, so the crystal may be unstable against one.", "The values with spin–orbit coupling rest on a further run, with no atom moved and the spins started along c. All the others leave it out.", "The hull is built from a list of measured and predicted phases of these elements, in the same method. Most of those were relaxed by a learned potential and then loosely by DFT, which in a few left the potential's cell as it was.", "The states at the Fermi level are averaged over about 0.1 eV.", "A label such as La1 counts that element's sites, in the structure's order.", "The formation energy is relative to double hcp La, α-Ga and grey Sn.", "Our list of phases has no other structure of this formula, so none was compared.", "r²SCAN puts grey tin, the reference for Sn, about 0.1 eV per atom too far below white tin, the metal (against the real difference in Mehl et al., arXiv:2010.07168). So a metal's formation energy can be about 0.1 eV too high for each Sn atom, as our fit to measured intermetallics also finds, with a wide scatter. That changes its energy above the hull only where elemental Sn is a competing phase.", "r²SCAN can give a metal moments that are too large, or that the real one lacks, and can choose the wrong order."], "structure": {"cell": {"a": 12.695, "c": 6.471}, "sites": [["La", "4b", 0, 0.5, 0.25], ["La", "16k", 0.081, 0.2098, 0], ["Ga", "4a", 0, 0, 0.25], ["Sn", "8h", 0.1604, 0.6604, 0]], "relaxed_in": "r²SCAN", "before_relaxation": {"source": "a calculated one from the Alexandria database", "space_group": "I4/mcm", "cell": {"a": 12.689, "c": 6.326}, "sites": [["La", "4b", 0, 0.5, 0.25], ["La", "16k", 0.0819, 0.2132, 0], ["Ga", "4a", 0, 0, 0.25], ["Sn", "8h", 0.1611, 0.6611, 0]]}}, "values": {"formation_energy_eV_per_atom": -0.742, "energy_above_hull_meV_per_atom": 5, "cohesive_energy_eV_per_atom": 4.37, "band_gap_eV": 0.0, "states_at_fermi_level_per_eV_per_atom": 0.79, "unenhanced_sommerfeld_coefficient_mJ_per_K2_per_mol_of_atoms": 1.86, "density_g_per_cm3": 6.38, "volume_Å3_per_atom": 32.59, "magnetic_order": "ferromagnetic", "kind_of_order_is_decided_in_this_method": true, "net_moment_μB_per_formula_unit": 2.7, "formation_energy_with_spin_orbit_eV_per_atom": -0.744, "band_gap_with_spin_orbit_eV": 0.0, "states_at_fermi_level_with_spin_orbit_per_eV_per_atom": 0.79, "dimensions_of_bonding": 3, "is_polar": false, "nearest_neighbours_Å": {"Ga–Ga": 3.24, "La–La": 3.24, "La–Ga": 3.28, "La–Sn": 3.3}, "neighbours": {"La1": "10 La (2 at 3.24 and 8 at 4.15 Å) and 4 Sn at 3.30 Å", "La2": "2 Ga at 3.28 Å, 4 Sn (1 at 3.34, 1 at 3.48 and 2 at 3.77 Å) and 9 La at 3.76 to 4.15 Å", "Ga": "2 Ga at 3.24 Å and 8 La at 3.28 Å", "Sn": "10 La at 3.30 to 3.77 Å"}, "lowest_mixture_of_other_formulas": [{"formula": "La6GaSn2", "space_group": "P-62m", "share_of_atoms": 0.375, "formation_energy_eV_per_atom": -0.684, "structure_is_from": "Alexandria"}, {"formula": "La5Ga2Sn", "space_group": "I4/mcm", "share_of_atoms": 0.333, "formation_energy_eV_per_atom": -0.658, "structure_is_from": "Alexandria"}, {"formula": "La4Sn3", "space_group": "I-43d", "share_of_atoms": 0.292, "formation_energy_eV_per_atom": -0.931, "structure_is_by_analogy": true}], "energy_above_that_mixture_meV_per_atom": 5}, "notes_on_the_results": {"notes": ["The relaxed crystal is itself among the listed phases, one from Alexandria."]}, "run_times": {"relaxation_and_ground_state": ["The learned potential PET-MAD, first guess at the structure, which DFT may not use (16 atoms): 13 s on 4 vCPUs (AMD EPYC).", "r²SCAN single point, 2 runs (16 atoms): 18 s (81 k-points, light settings) and 48 s (24 k-points, spin-polarised) on 4 vCPUs (AMD EPYC).", "r²SCAN single point, 11 runs (spin-polarised): from 16 s (16 atoms, 96 k-points, light settings) to 56 s (32 atoms, 80 k-points) on 16 vCPUs (AMD EPYC), summing to 6.0 min.", "r²SCAN relaxation, 2 runs (spin-polarised): 42 s (16 atoms, 81 k-points, 6 steps) and 64 s (32 atoms, 54 k-points, 5 steps) on 16 vCPUs (AMD EPYC).", "r²SCAN single point, 2 runs (16 atoms, 81 k-points, spin-polarised, light settings): 85 to 96 s each on 16 vCPUs (AMD EPYC).", "r²SCAN single point with band energies (16 atoms, 160 k-points, bands at 72 k-points, spin-polarised): 72 s on 16 vCPUs (AMD EPYC).", "r²SCAN single point with density of states (16 atoms, 45 k-points, 360-point k-mesh for the density of states, spin-polarised): 31 s on 16 vCPUs (AMD EPYC).", "r²SCAN+SOC single point with density of states (16 atoms, 45 k-points, 360-point k-mesh for the density of states): 2.1 min on 16 vCPUs (AMD EPYC).", "Together these used 4.0 vCPU-hours."]}}